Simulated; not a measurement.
{"formula": "NiRh6Ga", "space_group": "C2/m", "property": "magnetocrystalline anisotropy and orbital moments", "method": {"name": "r²SCAN with spin–orbit coupling, in the projected form, by second variation, summed by tetrahedra", "program": "dft", "known_error": "On 20 ferromagnetic metals in our tests, given their measured structures and orders, it had the measured easy direction for 16 and the anisotropy constant within a factor of two for 10, but another order can reverse its sign. r²SCAN has no unique form for spins that can tilt. On 60 random magnets with small cells, in the DFT code but with smearing, older PAW data and coarser k-meshes, the spin–orbit part in its multicollinear form, which we trust less, differed from the projected form's by a median of 21%, and had the other sign for 6. In the projected form, second variation came within 10% of self-consistent runs for 56 of the 58 of those that had both."}, "notes": ["The anisotropy is for 0 K, and includes the dipolar energy. We haven't tested the orbital moments against measurements.", "An element's sites are numbered as they come in the structure.", "The remaining notes are on the crystal's structure and ground state.", "r²SCAN can give a metal moments that are too large, or that the real one lacks, and can choose the wrong order."], "caution": "The crystal's structure or ground state is in some doubt; see the notes after the results.", "structure": {"cell": {"a": 8.392, "b": 3.786, "c": 7.567, "beta": 116.84}, "sites": [["Ni", "2a", 0, 0, 0], ["Rh", "4i", 0.2512, 0, 0.3741], ["Rh", "4i", 0.2484, 0, 0.8751], ["Rh", "4i", 0.4991, 0, 0.7567], ["Ga", "2c", 0, 0, 0.5]], "relaxed_in": "r²SCAN", "starting_structure": "a calculated one from the Alexandria database"}, "values": {"anisotropy_constant_MJ_per_m3": 0.19, "anisotropy_energy_meV_per_magnetic_atom": 0.13, "easy_axis": "[1 0 0.48]", "hard_axis": "[0.02 0 1]", "direction_is_clear_of_the_k_point_error": true, "spin_magnetisation_T": 0.18, "orbital_moments_μB": {"spins along [1 0 0.48]": {"Ni": 0.078, "Rh1": 0.008, "Rh2": 0.014, "Rh3": 0.003}, "spins along b": {"Ni": 0.056, "Rh1": 0.008, "Rh2": 0.013, "Rh3": 0.001}}}, "ground_state": {"method": "r²SCAN", "program": "dft", "energy_above_hull_meV_per_atom": 44, "magnetic_order": "ferromagnetic", "kind_of_order_is_decided_in_this_method": false}, "notes_on_the_results": {"notes": ["Spin–orbit coupling is added to the collinear state by second variation. In r²SCAN the spin moments within atomic spheres are Ni 0.92, Rh1 0.10, Rh2 0.19, Rh3 0.13 μB.", "The easiest direction is [1 0 0.48]. Spins along b cost 0.126 meV per magnetic atom more, and along [0.02 0 1], the hardest, 0.207. The barrier between the first two is K = 0.189 MJ/m³, to within about 0.075 from the k-points and how they are summed.", "In meV per magnetic atom, the energy along b less that along [1 0 0.48] is made of +0.027 from spin–orbit coupling in second variation with smearing, +0.100 from removing the smearing and −0.001 from the dipolar fields between the atoms (without a sample's shape). Half the change in each element's spin–orbit energy is Ni −0.051, Rh +0.076, Ga +0.001. That splits what two elements cause together equally between them, and would add up to the first part if second order were exact. The shares leave out what removing the smearing adds, so they are at best a rough guide to which element causes the anisotropy.", "Orbital moments are means over a site's atoms, projected on orthogonalised (Löwdin) atomic orbitals, in second variation, and positive where parallel to the atom's spin.", "The anisotropy field 2|K|/M would be 2.69 T and the hardness 2.76, but no field, magnetic hardness or energy product is given as a value where μ₀M is under 0.2 T.", "The dipolar part is summed over the spin density of the run without spin–orbit coupling. It leaves out each atom's field on itself, taking an atom to be all the points that lie nearest to it.", "In its projected form, r²SCAN sees the spin density only along the direction that is being tested, so a tilt of the spins away from that direction has no exchange field.", "The finest k-mesh has 10,800 points. The directions' energies are summed on it by tetrahedra, which have no smearing but converge more slowly with the k-mesh. The density, the spin and orbital moments and the elements' shares have a Gaussian smearing of 0.1 eV. The PAW data and the cutoff, of 528 eV, are the defaults of the DFT code.", "The remaining notes are on the crystal's structure and ground state.", "The magnetic order is undecided, since the lowest states are too close to rank with confidence."]}, "run_times": {"this_property": ["r²SCAN single point (8 atoms, 400 k-points, spin-polarised): 20 s on 8 vCPUs (Intel Xeon).", "NumPy and SciPy, dipolar sum over the spin density: 2 s on 8 vCPUs (Intel Xeon).", "r²SCAN single point with force-theorem magnetic anisotropy, continued from the converged state, 2 runs (8 atoms, 400 k-points, spin-polarised): 3.2 min (3,200-point k-mesh for the non-self-consistent bands) and 8.6 min (10,800-point k-mesh for the non-self-consistent bands) on 8 vCPUs (Intel Xeon).", "Together these used 97 vCPU-minutes."]}}